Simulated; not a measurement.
{"formula": "La2CuS4", "space_group": "P2_1/c", "property": "surface energy and band edges", "of": {"face": "(0 0 1)", "terminations": ["S, with Cu at 0.23 Å beneath it as cut", "S, with S at 0.41 Å and La at 0.55 Å beneath it as cut"]}, "method": {"name": "r²SCAN on a slab, with HSE06 for the band edges that are marked so", "program": "dft", "known_error": "In our tests on ten faces, ionisation energies were on average 0.4 eV off in HSE06 and 0.8 in r²SCAN, and up to 1.1 and 1.7 too low (MgO), and seven faces' affinities 0.3 and 0.4 eV off on average, and up to 0.9 and 1.2; the surface energy is untested."}, "notes": ["The slab's two sides differ, so its energy and stress are their means, and any pair of numbers is in the order of the terminations.", "The slab is bare and stoichiometric. A learned potential (PET-OMat) chose its cut and starting positions, from which r²SCAN relaxed it, with its middle held. A reconstruction may have been missed.", "The remaining notes are on the crystal's structure and ground state.", "r²SCAN puts Cu's and Ag's filled d levels too high, so such a compound's gap is typically 0.6 to 1.1 eV too narrow, and can close."], "caution": "Some of these results are doubtful; see the notes after them.", "structure": {"cell": {"a": 7.76, "b": 7.584, "c": 10.919, "beta": 104.66}, "sites": [["La", "4e", 0.0295, 0.1251, 0.3249], ["La", "4e", 0.4404, 0.2021, 0.139], ["Cu", "4e", 0.1776, 0.6163, 0.4959], ["S", "4e", 0.0539, 0.2123, 0.5867], ["S", "4e", 0.2527, 0.605, 0.707], ["S", "4e", 0.2903, 0.0675, 0.875], ["S", "4e", 0.3897, 0.5548, 0.0259]], "relaxed_in": "r²SCAN", "starting_structure": "a measured one from the Crystallography Open Database", "slab": {"atoms": 56, "thickness_A": 21.1, "surface_cell": {"a": 7.58, "b": 7.76, "gamma": 90.0}}}, "values": {"mean_surface_energy_J_per_m2": 0.66, "ionisation_energy_eV": [5.79, 5.04], "electron_affinity_eV": [3.97, 3.23], "ionisation_energy_hse06_eV": [6.29, 5.5], "electron_affinity_hse06_eV": [3.8, 3.01], "mean_tensile_surface_stress_averaged_over_directions_N_per_m": 0.5, "outer_atoms_move_out_from_slab_middle_A": [{"S": 0.08}, {"S": 0.0}]}, "ground_state": {"method": "r²SCAN", "program": "dft", "energy_above_hull_meV_per_atom": 1, "magnetic_order": "none"}, "notes_on_the_results": {"notes": ["Relaxing forms new Cu–S bonds of 2.17 Å in place of severed ones.", "It moves Cu atoms by up to 2.1 Å, so the values are of a face that has rearranged, and may no longer end as it was cut.", "The cut breaks 11.9 La–S (2.89 to 3.37 Å) and 5.1 Cu–S (2.22 to 2.24 Å) bonds per nm², besides 5.1 La–Cu (3.29 to 3.47 Å) and 1.7 La–S (3.73 Å) contacts, for the two new faces together.", "Another cut of this face gives 0.77 J/m².", "The remaining notes are on the crystal's structure and ground state.", "Learned potentials relaxed some other structures of this formula and put them higher, and DFT didn't calculate them, so one may still be lower."]}, "run_times": {"this_property": ["The learned potential PET-OMat, first guess at the structure, which DFT may not use (28 atoms): 13 s on 4 vCPUs (Intel Xeon).", "The learned potential PET-OMat, screening and relaxations of candidate slabs, 3 runs (at most 128 atoms): from 56 s (1 face) to 8.9 min (15 faces) on 16 vCPUs (Intel Xeon), summing to 12 min.", "r²SCAN relaxation in a fixed cell, 11 runs (cell with vacuum): from 37 s (28 atoms, 9 k-points, 7 steps) to 3.6 min (84 atoms, 20 k-points, 7 steps) on 16 vCPUs (AMD EPYC), summing to 14 min.", "r²SCAN single point, 11 runs: from 17 s (28 atoms, 9 k-points, cell with vacuum) to 2.7 min (84 atoms, 35 k-points, cell with vacuum) on 16 vCPUs (AMD EPYC), summing to 10 min.", "r²SCAN single point, 5 runs (28 atoms): from 23 s (3×3×3 k-mesh) to 49 s (9 k-points, cell with vacuum) on 4 vCPUs (AMD EPYC), summing to 2.8 min.", "r²SCAN single point with band energies, 3 runs (cell with vacuum): from 88 s (56 atoms, 9 k-points, bands at 16 k-points) to 2.5 min (84 atoms, 4 k-points, bands at 14 k-points) on 16 vCPUs (AMD EPYC), summing to 6.2 min.", "r²SCAN single point with band energies, 2 runs (28 atoms, bands at 1 k-point): 19 s (12 k-points) and 23 s (18 k-points) on 4 vCPUs (AMD EPYC).", "HSE06 single point with band energies (28 atoms, 18 k-points, bands at 3 k-points): 35 s on 32 vCPUs (AMD EPYC).", "HSE06 single point, 3 runs (4 k-points, cell with vacuum): from 42 s (28 atoms) to 3.7 min (56 atoms) on 16 vCPUs (AMD EPYC), summing to 5.2 min.", "Together these used 13 vCPU-hours.", "These runs were for 5 cuts of its faces together."]}}